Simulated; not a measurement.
{"formula": "AlTa3N4", "space_group": "Pm-3m", "property": "electric field gradients and quadrupole couplings", "method": {"name": "r²SCAN", "program": "dft", "known_error": "In our tests on 74 crystals, 83 quadrupole couplings of various elements lay typically 10% from the measured ones, and within 25% four times in five, though small ones can be far off."}, "notes": ["The gradients are for atoms at rest. Vzz is the tensor's principal value of largest size. A coupling is the size of eQVzz/h, for the isotope's tabulated quadrupole moment Q (Stone, IAEA, INDC(NDS)-0833, 2021). A site's number counts its element's sites in the structure's order.", "Spin–orbit coupling is left out, which can move the gradients at and beside Ta. In our tests it moved some heavy elements' by next to nothing, and Bi's in Bi₂Se₃ by over half."], "caution": "Some of these results are doubtful; see the notes after them.", "values": {"sites": {"Al": {"Vzz_1e21_V_per_m2": 0.0}, "Ta": {"Vzz_1e21_V_per_m2": 1.86, "asymmetry": 0.0, "isotope": "181Ta", "quadrupole_coupling_size_MHz": 142, "highest_NQR_line_MHz": 30.5}, "N1": {"Vzz_1e21_V_per_m2": 0.0}, "N2": {"Vzz_1e21_V_per_m2": 2.98, "asymmetry": 0.0, "Vzz_axis": "along ⟨100⟩ (towards a neighbouring Al)", "isotope": "14N", "quadrupole_coupling_size_MHz": 1.47, "highest_NQR_line_MHz": 1.1}}}, "structure": {"cell": {"a": 4.356}, "sites": [["Al", "1a", 0, 0, 0], ["Ta", "3c", 0, 0.5, 0.5], ["N", "1b", 0.5, 0.5, 0.5], ["N", "3d", 0.5, 0, 0]], "relaxed_in": "r²SCAN", "starting_structure": "an ordered model of a disordered alloy, made by putting other elements into a structure from the Materials Project or the Crystallography Open Database and relaxing it with the learned potential PET-OMat"}, "ground_state": {"method": "r²SCAN", "program": "dft", "energy_above_hull_meV_per_atom": 570, "magnetic_order": "none"}, "notes_on_the_results": {"notes": ["By Löwdin's projections, N2's p orbital along the axis of Vzz holds 1.38 electrons, and the two across it 1.47 each on average. These counts move charge from anions to cations, so they compare only between sites with like neighbours, and to about 0.03 electron. In our tests an imbalance of under 0.2 electron followed the gradient poorly.", "At Ta, a coarser mesh of k-points may change the gradient by up to a quarter, or by 0.04 × 10²¹ V/m² where it is small."]}, "run_times": {"this_property": ["r²SCAN single point with electric field gradients, 2 runs (8 atoms): 8 s (2,916 k-points) and 10 s (4,394 k-points) on 4 vCPUs (AMD EPYC).", "r²SCAN single point (8 atoms, 1,024 k-points): 6 s on 4 vCPUs (AMD EPYC).", "Together these used 96 vCPU-seconds."]}}